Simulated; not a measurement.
{"series": "A molecule breaks one of a surface atom's bonds (the etchant: HX; the proton's relay: none; the surface: Si(100)-(2×1), with one X on each dimer atom; the site: 1; the bond: to *SiX (a dimer bond); the atom's end groups: X; the atom's bonds to the solid: 3; the strain, in %: -2)", "what_changes": "the halogen X", "about": "These values are gathered from the members' own records, and the series may have further members that aren't given here. A pair of members is compared in the methods that have both. The methods disagree on it if two put it in opposite orders, each by more than any stated margin, and it's otherwise too close to tell if one is within that margin. Signs are counted likewise. A percentage is null where the mean size is within the margin. Agreement between methods doesn't show that they're right.", "quantities": [{"quantity": "the barrier from the lowest earlier minimum on the surface to the saddle, in eV", "methods_and_checks": ["Plane-wave PAW DFT on slabs in VASP 6.6.1, with no zero-point terms. A learned potential proposed the structures, r²SCAN+rVV10 converged them, and any other method is a single point on those. Where 17 saddles from the same search were set against experiments, mostly for small molecules on silicon and metals, r²SCAN+rVV10's energy from the gas was off by 0.38 eV on average (70% of their mean size), and too low in 16. Against seven measured activation energies of eliminations from silanes, halodisilanes and germanes in the gas, r²SCAN+rVV10 with zero-point terms was off by 0.18 eV on average (8%), and missed our mark on the changes between like reactions (0.28 eV off, or about 100% of their mean size). On those molecules ωB97M-V (7%) and CCSD(T) (5%) met our marks. The highest step of one atom's removal didn't predict the measured activation energies of eight whole etches of Si and SiO₂, and missed our mark. Three of those, all by halogens or their atoms, had a stage for which no path to a stable product was found, and the other five were off by 0.8 eV on average (about 80%). These checks, and any counts of repeated searches, are from calculations in our DFT code, another code. The quickest 26 of 28 steps that were searched afresh in both codes had the same sort of outcome, though in one a search found only a part of the path. Their r²SCAN+rVV10 barriers and other energies differed by a mean 0.018 eV (under 2%), and by at most 0.05 eV but for two reaction energies (0.13 and 0.28 eV), whose searches probably found different products. The other 2 weren't compared. RPBE has no dispersion term, so can put a state that dispersion binds, as it does a large adsorbed molecule, far too high. The methods' agreement is therefore also counted without it. A value “on a cluster” is a hybrid's on the slab, corrected to the named method on a cluster that is cut from it, and so isn't independent of that hybrid's."], "members": [{"member": "F", "r²SCAN+rVV10": 1.56, "HSE06-D3(BJ)": 1.61, "rev-vdW-DF2": 1.45, "RPBE": 1.49, "ωB97M-V on a cluster": 1.63}, {"member": "Cl", "r²SCAN+rVV10": 1.8, "HSE06-D3(BJ)": 1.96, "rev-vdW-DF2": 1.67, "RPBE": 2.43, "ωB97M-V on a cluster": 2.06}], "agreement": {"margin": 0.03, "all methods but RPBE and ωB97M-V on a cluster": {"on_each_member's_sign": {"agree": 2, "disagree": 0}, "on_each_pair's_order": {"agree": 1, "disagree": 0}}, "all methods": {"on_each_member's_sign": {"agree": 2, "disagree": 0}, "on_each_pair's_order": {"agree": 1, "disagree": 0}}, "HSE06-D3(BJ) against r²SCAN+rVV10": {"on_each_member's_sign": {"agree": 2, "disagree": 0}, "on_each_pair's_order": {"agree": 1, "disagree": 0}, "mean_difference": 0.105, "mean_absolute_difference_as_percent_of_the_mean_size": 6.2, "mean_absolute_difference_in_changes_between_members_as_percent_of_their_mean_size": 45.8}, "rev-vdW-DF2 against r²SCAN+rVV10": {"on_each_member's_sign": {"agree": 2, "disagree": 0}, "on_each_pair's_order": {"agree": 1, "disagree": 0}, "mean_difference": -0.12, "mean_absolute_difference_as_percent_of_the_mean_size": 7.1, "mean_absolute_difference_in_changes_between_members_as_percent_of_their_mean_size": 8.3}, "RPBE against r²SCAN+rVV10": {"on_each_member's_sign": {"agree": 2, "disagree": 0}, "on_each_pair's_order": {"agree": 1, "disagree": 0}, "mean_difference": 0.28, "mean_absolute_difference_as_percent_of_the_mean_size": 20.8, "mean_absolute_difference_in_changes_between_members_as_percent_of_their_mean_size": 291.7}, "ωB97M-V on a cluster against r²SCAN+rVV10": {"on_each_member's_sign": {"agree": 2, "disagree": 0}, "on_each_pair's_order": {"agree": 1, "disagree": 0}, "mean_difference": 0.165, "mean_absolute_difference_as_percent_of_the_mean_size": 9.8, "mean_absolute_difference_in_changes_between_members_as_percent_of_their_mean_size": 79.2}}}, {"quantity": "the largest rise on the whole way from the reactants to the products, any desorption included, in eV", "methods_and_checks": ["Plane-wave PAW DFT on slabs in VASP 6.6.1, with no zero-point terms. A learned potential proposed the structures, r²SCAN+rVV10 converged them, and any other method is a single point on those. Where 17 saddles from the same search were set against experiments, mostly for small molecules on silicon and metals, r²SCAN+rVV10's energy from the gas was off by 0.38 eV on average (70% of their mean size), and too low in 16. Against seven measured activation energies of eliminations from silanes, halodisilanes and germanes in the gas, r²SCAN+rVV10 with zero-point terms was off by 0.18 eV on average (8%), and missed our mark on the changes between like reactions (0.28 eV off, or about 100% of their mean size). On those molecules ωB97M-V (7%) and CCSD(T) (5%) met our marks. The highest step of one atom's removal didn't predict the measured activation energies of eight whole etches of Si and SiO₂, and missed our mark. Three of those, all by halogens or their atoms, had a stage for which no path to a stable product was found, and the other five were off by 0.8 eV on average (about 80%). These checks, and any counts of repeated searches, are from calculations in our DFT code, another code. The quickest 26 of 28 steps that were searched afresh in both codes had the same sort of outcome, though in one a search found only a part of the path. Their r²SCAN+rVV10 barriers and other energies differed by a mean 0.018 eV (under 2%), and by at most 0.05 eV but for two reaction energies (0.13 and 0.28 eV), whose searches probably found different products. The other 2 weren't compared. RPBE has no dispersion term, so can put a state that dispersion binds, as it does a large adsorbed molecule, far too high. The methods' agreement is therefore also counted without it. A value “on a cluster” is a hybrid's on the slab, corrected to the named method on a cluster that is cut from it, and so isn't independent of that hybrid's."], "members": [{"member": "F", "r²SCAN+rVV10": 1.56, "HSE06-D3(BJ)": 1.61, "rev-vdW-DF2": 1.45, "RPBE": 1.53, "ωB97M-V on a cluster": 1.63}, {"member": "Cl", "r²SCAN+rVV10": 1.8, "HSE06-D3(BJ)": 1.96, "rev-vdW-DF2": 1.67, "RPBE": 2.47, "ωB97M-V on a cluster": 2.06}], "agreement": {"margin": 0.03, "all methods but RPBE and ωB97M-V on a cluster": {"on_each_member's_sign": {"agree": 2, "disagree": 0}, "on_each_pair's_order": {"agree": 1, "disagree": 0}}, "all methods": {"on_each_member's_sign": {"agree": 2, "disagree": 0}, "on_each_pair's_order": {"agree": 1, "disagree": 0}}, "HSE06-D3(BJ) against r²SCAN+rVV10": {"on_each_member's_sign": {"agree": 2, "disagree": 0}, "on_each_pair's_order": {"agree": 1, "disagree": 0}, "mean_difference": 0.105, "mean_absolute_difference_as_percent_of_the_mean_size": 6.2, "mean_absolute_difference_in_changes_between_members_as_percent_of_their_mean_size": 45.8}, "rev-vdW-DF2 against r²SCAN+rVV10": {"on_each_member's_sign": {"agree": 2, "disagree": 0}, "on_each_pair's_order": {"agree": 1, "disagree": 0}, "mean_difference": -0.12, "mean_absolute_difference_as_percent_of_the_mean_size": 7.1, "mean_absolute_difference_in_changes_between_members_as_percent_of_their_mean_size": 8.3}, "RPBE against r²SCAN+rVV10": {"on_each_member's_sign": {"agree": 2, "disagree": 0}, "on_each_pair's_order": {"agree": 1, "disagree": 0}, "mean_difference": 0.32, "mean_absolute_difference_as_percent_of_the_mean_size": 20.8, "mean_absolute_difference_in_changes_between_members_as_percent_of_their_mean_size": 291.7}, "ωB97M-V on a cluster against r²SCAN+rVV10": {"on_each_member's_sign": {"agree": 2, "disagree": 0}, "on_each_pair's_order": {"agree": 1, "disagree": 0}, "mean_difference": 0.165, "mean_absolute_difference_as_percent_of_the_mean_size": 9.8, "mean_absolute_difference_in_changes_between_members_as_percent_of_their_mean_size": 79.2}}}, {"quantity": "the saddle's energy from the gas, in eV", "methods_and_checks": ["Plane-wave PAW DFT on slabs in VASP 6.6.1, with no zero-point terms. A learned potential proposed the structures, r²SCAN+rVV10 converged them, and any other method is a single point on those. Where 17 saddles from the same search were set against experiments, mostly for small molecules on silicon and metals, r²SCAN+rVV10's energy from the gas was off by 0.38 eV on average (70% of their mean size), and too low in 16. Against seven measured activation energies of eliminations from silanes, halodisilanes and germanes in the gas, r²SCAN+rVV10 with zero-point terms was off by 0.18 eV on average (8%), and missed our mark on the changes between like reactions (0.28 eV off, or about 100% of their mean size). On those molecules ωB97M-V (7%) and CCSD(T) (5%) met our marks. The highest step of one atom's removal didn't predict the measured activation energies of eight whole etches of Si and SiO₂, and missed our mark. Three of those, all by halogens or their atoms, had a stage for which no path to a stable product was found, and the other five were off by 0.8 eV on average (about 80%). These checks, and any counts of repeated searches, are from calculations in our DFT code, another code. The quickest 26 of 28 steps that were searched afresh in both codes had the same sort of outcome, though in one a search found only a part of the path. Their r²SCAN+rVV10 barriers and other energies differed by a mean 0.018 eV (under 2%), and by at most 0.05 eV but for two reaction energies (0.13 and 0.28 eV), whose searches probably found different products. The other 2 weren't compared. RPBE has no dispersion term, so can put a state that dispersion binds, as it does a large adsorbed molecule, far too high. The methods' agreement is therefore also counted without it. A value “on a cluster” is a hybrid's on the slab, corrected to the named method on a cluster that is cut from it, and so isn't independent of that hybrid's."], "members": [{"member": "F", "r²SCAN+rVV10": 1.13, "HSE06-D3(BJ)": 1.3, "rev-vdW-DF2": 1.11, "RPBE": 1.53, "ωB97M-V on a cluster": 1.3}, {"member": "Cl", "r²SCAN+rVV10": 1.63, "HSE06-D3(BJ)": 1.78, "rev-vdW-DF2": 1.51, "RPBE": 2.47, "ωB97M-V on a cluster": 1.91}], "agreement": {"margin": 0.03, "all methods but RPBE and ωB97M-V on a cluster": {"on_each_member's_sign": {"agree": 2, "disagree": 0}, "on_each_pair's_order": {"agree": 1, "disagree": 0}}, "all methods": {"on_each_member's_sign": {"agree": 2, "disagree": 0}, "on_each_pair's_order": {"agree": 1, "disagree": 0}}, "HSE06-D3(BJ) against r²SCAN+rVV10": {"on_each_member's_sign": {"agree": 2, "disagree": 0}, "on_each_pair's_order": {"agree": 1, "disagree": 0}, "mean_difference": 0.16, "mean_absolute_difference_as_percent_of_the_mean_size": 11.6, "mean_absolute_difference_in_changes_between_members_as_percent_of_their_mean_size": 4.0}, "rev-vdW-DF2 against r²SCAN+rVV10": {"on_each_member's_sign": {"agree": 2, "disagree": 0}, "on_each_pair's_order": {"agree": 1, "disagree": 0}, "mean_difference": -0.07, "mean_absolute_difference_as_percent_of_the_mean_size": 5.1, "mean_absolute_difference_in_changes_between_members_as_percent_of_their_mean_size": 20.0}, "RPBE against r²SCAN+rVV10": {"on_each_member's_sign": {"agree": 2, "disagree": 0}, "on_each_pair's_order": {"agree": 1, "disagree": 0}, "mean_difference": 0.62, "mean_absolute_difference_as_percent_of_the_mean_size": 44.9, "mean_absolute_difference_in_changes_between_members_as_percent_of_their_mean_size": 88.0}, "ωB97M-V on a cluster against r²SCAN+rVV10": {"on_each_member's_sign": {"agree": 2, "disagree": 0}, "on_each_pair's_order": {"agree": 1, "disagree": 0}, "mean_difference": 0.225, "mean_absolute_difference_as_percent_of_the_mean_size": 16.3, "mean_absolute_difference_in_changes_between_members_as_percent_of_their_mean_size": 22.0}}}, {"quantity": "the adsorption energy, in eV", "methods_and_checks": ["Plane-wave PAW DFT on slabs in VASP 6.6.1, with no zero-point terms. A learned potential proposed the structures, r²SCAN+rVV10 converged them, and any other method is a single point on those. Where 17 saddles from the same search were set against experiments, mostly for small molecules on silicon and metals, r²SCAN+rVV10's energy from the gas was off by 0.38 eV on average (70% of their mean size), and too low in 16. Against seven measured activation energies of eliminations from silanes, halodisilanes and germanes in the gas, r²SCAN+rVV10 with zero-point terms was off by 0.18 eV on average (8%), and missed our mark on the changes between like reactions (0.28 eV off, or about 100% of their mean size). On those molecules ωB97M-V (7%) and CCSD(T) (5%) met our marks. The highest step of one atom's removal didn't predict the measured activation energies of eight whole etches of Si and SiO₂, and missed our mark. Three of those, all by halogens or their atoms, had a stage for which no path to a stable product was found, and the other five were off by 0.8 eV on average (about 80%). These checks, and any counts of repeated searches, are from calculations in our DFT code, another code. The quickest 26 of 28 steps that were searched afresh in both codes had the same sort of outcome, though in one a search found only a part of the path. Their r²SCAN+rVV10 barriers and other energies differed by a mean 0.018 eV (under 2%), and by at most 0.05 eV but for two reaction energies (0.13 and 0.28 eV), whose searches probably found different products. The other 2 weren't compared. RPBE has no dispersion term, so can put a state that dispersion binds, as it does a large adsorbed molecule, far too high. The methods' agreement is therefore also counted without it. A value “on a cluster” is a hybrid's on the slab, corrected to the named method on a cluster that is cut from it, and so isn't independent of that hybrid's."], "members": [{"member": "F", "r²SCAN+rVV10": -0.42, "HSE06-D3(BJ)": -0.31, "rev-vdW-DF2": -0.34, "RPBE": 0.03, "ωB97M-V on a cluster": -0.33}, {"member": "Cl", "r²SCAN+rVV10": -0.16, "HSE06-D3(BJ)": -0.17, "rev-vdW-DF2": -0.15, "RPBE": 0.04, "ωB97M-V on a cluster": -0.16}], "agreement": {"margin": 0.03, "all methods but RPBE and ωB97M-V on a cluster": {"on_each_member's_sign": {"agree": 2, "disagree": 0}, "on_each_pair's_order": {"agree": 1, "disagree": 0}}, "all methods": {"on_each_member's_sign": {"agree": 0, "disagree": 1, "too_close_to_tell": 1}, "on_each_pair's_order": {"agree": 0, "disagree": 0, "too_close_to_tell": 1}}, "HSE06-D3(BJ) against r²SCAN+rVV10": {"on_each_member's_sign": {"agree": 2, "disagree": 0}, "on_each_pair's_order": {"agree": 1, "disagree": 0}, "mean_difference": 0.05, "mean_absolute_difference_as_percent_of_the_mean_size": 20.7, "mean_absolute_difference_in_changes_between_members_as_percent_of_their_mean_size": 46.2}, "rev-vdW-DF2 against r²SCAN+rVV10": {"on_each_member's_sign": {"agree": 2, "disagree": 0}, "on_each_pair's_order": {"agree": 1, "disagree": 0}, "mean_difference": 0.045, "mean_absolute_difference_as_percent_of_the_mean_size": 15.5, "mean_absolute_difference_in_changes_between_members_as_percent_of_their_mean_size": 26.9}, "RPBE against r²SCAN+rVV10": {"on_each_member's_sign": {"agree": 0, "disagree": 1, "too_close_to_tell": 1}, "on_each_pair's_order": {"agree": 0, "disagree": 0, "too_close_to_tell": 1}, "mean_difference": 0.325, "mean_absolute_difference_as_percent_of_the_mean_size": 112.1, "mean_absolute_difference_in_changes_between_members_as_percent_of_their_mean_size": 96.2}, "ωB97M-V on a cluster against r²SCAN+rVV10": {"on_each_member's_sign": {"agree": 2, "disagree": 0}, "on_each_pair's_order": {"agree": 1, "disagree": 0}, "mean_difference": 0.045, "mean_absolute_difference_as_percent_of_the_mean_size": 15.5, "mean_absolute_difference_in_changes_between_members_as_percent_of_their_mean_size": 34.6}}}, {"quantity": "the reaction energy, in eV", "methods_and_checks": ["Plane-wave PAW DFT on slabs in VASP 6.6.1, with no zero-point terms. A learned potential proposed the structures, r²SCAN+rVV10 converged them, and any other method is a single point on those. Where 17 saddles from the same search were set against experiments, mostly for small molecules on silicon and metals, r²SCAN+rVV10's energy from the gas was off by 0.38 eV on average (70% of their mean size), and too low in 16. Against seven measured activation energies of eliminations from silanes, halodisilanes and germanes in the gas, r²SCAN+rVV10 with zero-point terms was off by 0.18 eV on average (8%), and missed our mark on the changes between like reactions (0.28 eV off, or about 100% of their mean size). On those molecules ωB97M-V (7%) and CCSD(T) (5%) met our marks. The highest step of one atom's removal didn't predict the measured activation energies of eight whole etches of Si and SiO₂, and missed our mark. Three of those, all by halogens or their atoms, had a stage for which no path to a stable product was found, and the other five were off by 0.8 eV on average (about 80%). These checks, and any counts of repeated searches, are from calculations in our DFT code, another code. The quickest 26 of 28 steps that were searched afresh in both codes had the same sort of outcome, though in one a search found only a part of the path. Their r²SCAN+rVV10 barriers and other energies differed by a mean 0.018 eV (under 2%), and by at most 0.05 eV but for two reaction energies (0.13 and 0.28 eV), whose searches probably found different products. The other 2 weren't compared. RPBE has no dispersion term, so can put a state that dispersion binds, as it does a large adsorbed molecule, far too high. The methods' agreement is therefore also counted without it. A value “on a cluster” is a hybrid's on the slab, corrected to the named method on a cluster that is cut from it, and so isn't independent of that hybrid's."], "members": [{"member": "F", "r²SCAN+rVV10": -1.59, "HSE06-D3(BJ)": -1.3, "rev-vdW-DF2": -1.35, "RPBE": -0.78, "ωB97M-V on a cluster": -1.54}, {"member": "Cl", "note": "It's to the lowest product found. The path's own is +0.16 eV in r²SCAN+rVV10. ", "r²SCAN+rVV10": -0.11, "HSE06-D3(BJ)": -0.1, "rev-vdW-DF2": -0.07, "RPBE": 0.94}], "agreement": {"margin": 0.03, "all methods but RPBE and ωB97M-V on a cluster": {"on_each_member's_sign": {"agree": 2, "disagree": 0}, "on_each_pair's_order": {"agree": 1, "disagree": 0}}, "all methods": {"on_each_member's_sign": {"agree": 1, "disagree": 1}, "on_each_pair's_order": {"agree": 1, "disagree": 0}}, "HSE06-D3(BJ) against r²SCAN+rVV10": {"on_each_member's_sign": {"agree": 2, "disagree": 0}, "on_each_pair's_order": {"agree": 1, "disagree": 0}, "mean_difference": 0.15, "mean_absolute_difference_as_percent_of_the_mean_size": 17.6, "mean_absolute_difference_in_changes_between_members_as_percent_of_their_mean_size": 18.9}, "rev-vdW-DF2 against r²SCAN+rVV10": {"on_each_member's_sign": {"agree": 2, "disagree": 0}, "on_each_pair's_order": {"agree": 1, "disagree": 0}, "mean_difference": 0.14, "mean_absolute_difference_as_percent_of_the_mean_size": 16.5, "mean_absolute_difference_in_changes_between_members_as_percent_of_their_mean_size": 13.5}, "RPBE against r²SCAN+rVV10": {"on_each_member's_sign": {"agree": 1, "disagree": 1}, "on_each_pair's_order": {"agree": 1, "disagree": 0}, "mean_difference": 0.93, "mean_absolute_difference_as_percent_of_the_mean_size": 109.4, "mean_absolute_difference_in_changes_between_members_as_percent_of_their_mean_size": 16.2}}}]}